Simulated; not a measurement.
{"material": "amorphous Hf₈₀Sr₁₁Si₉ oxynitride with 17% N", "family": "amorphous high-κ oxides", "design": {"base": "Hf", "second": "Si", "second_percent": 9, "third": "Sr", "third_percent": 11, "fourth": null, "fourth_percent": 0, "nitrogen": 17}, "nominal_atomic_percent": {"Hf": 29.18, "N": 10.8, "O": 52.73, "Si": 3.28, "Sr": 4.01}, "method": "One cell of this glass, which learned potentials quenched from the melt and DFT then relaxed. One cell's values scatter about the glass's. Springs kept the hot anions from pairing. So fast a quench leaves more disorder than a real glass has, and the composition may really crystallise or unmix. VASP then calculated the cells in r²SCAN+rVV10 at one k-point, without spin. A cell counts as relaxed if no force is over 0.15 eV/Å. A learned potential proposes how the ions follow a strain or a field, and directions in which it slides are pinned. That can leave one cell's modulus a fifth too high. The moduli are Voigt's averages, an upper bound. Neighbours are counted within 1.32 times the cation's usual distance to its three nearest anions, and their means are over the cations. The mean bond length averages each kind of bond's median. The formation energy is from the elements' crystals and molecules, whose runs had their own cutoff and k-meshes, with no correction. The electrons' responses are plain r²SCAN's. The spectrum is of independent electrons on a finer mesh, with the empty bands raised by HSE06's shift. Tauc's line is fitted where α is 30,000 to 200,000 per cm, and no gap is given where it ends well below the cells' lowest transitions. The index is at 633 nm, from ε∞ in a finite field, with that spectrum's dispersion.", "check_against_measurements": {"summary": "Against measurements on dense films and bulk glasses of oxides and oxynitrides, this method's mean error, and its root-mean-square error in a change, were: density 1% low and 5% (45 cases); Young's modulus 18% low and 21% (29 cases); index 1% high and 3% (34 cases); dielectric constant κ 3% low and 37% (76 cases); Tauc gap 13% low and 23% (31 cases, and 1 with no value). Over amorphous materials of all sorts, they were 1% high and 2% for 50 bond lengths, and 1% high and 13% for 53 coordination numbers. No formation energy or thermal conductivity was compared.", "properties": {"density": {"bar": "met", "least_change_taken_as_resolved": "12%"}, "Young's modulus": {"bar": "missed, with an error in a change of 21% (23% among films), against a bar of 11% and 64% for predicting no change", "least_change_taken_as_resolved": "26%"}, "refractive index": {"bar": "missed, with an error in a change of 4.1% among films, against a bar of 3.5% and 19% for predicting no change", "least_change_taken_as_resolved": "7%"}, "dielectric constant κ": {"bar": "missed, with an error in a change of 37% (45% among films), against a bar of 15% and 90% for predicting no change", "least_change_taken_as_resolved": "57%"}, "Tauc gap": {"bar": "missed, with an error in a change of 23%, against a bar of 9% and 39% for predicting no change", "least_change_taken_as_resolved": "26%"}, "mean bond length": {"bar": "missed, with an error in a change of 2.7% among films, against a bar of 2% and 22% for predicting no change", "least_change_taken_as_resolved": "4%"}, "mean coordination number": {"bar": "missed, with an error in a change of 13% (15% among films), against a bar of 10% and 69% for predicting no change", "least_change_taken_as_resolved": "17%"}}}, "atoms_in_the_cell": {"Hf": 28, "N": 10, "O": 51, "Si": 3, "Sr": 4}, "density_g_per_cm3": 7.903, "youngs_modulus_gpa": 127.314, "mean_coordination": 6.0, "mean_bond_length_angstrom": 2.156, "formation_energy_ev_per_atom": -3.271, "static_dielectric_constant": 15.422, "refractive_index": 2.035, "tauc_gap_ev": 4.382, "bulk_modulus_gpa": 116.564, "shear_modulus_gpa": 48.3, "electronic_dielectric_constant": 3.991, "hse06_gap_between_levels_at_gamma_ev": 4.127, "failures": [], "structure_from_the_learned_potential": {"cubic_cell_side_angstrom": 11.069, "positions_angstrom": {"Hf": [[8.841, 4.491, 4.748], [6.627, 1.971, 6.036], [8.873, 6.951, 2.409], [3.406, 4.435, 4.59], [6.218, 5.006, 1.919], [6.07, 3.99, 9.581], [8.938, 1.242, 3.816], [1.703, 9.83, 6.312], [2.984, 9.285, 9.294], [4.522, 1.537, 8.685], [2.669, 1.696, 5.717], [5.895, 7.144, 4.27], [8.413, 1.681, 9.563], [3.719, 3.589, 0.414], [10.071, 0.788, 6.736], [6.59, 5.29, 6.683], [0.151, 8.166, 0.341], [0.136, 10.195, 3.018], [8.844, 3.37, 1.174], [5.863, 9.84, 10.242], [5.159, 9.817, 6.238], [1.172, 2.098, 2.256], [8.657, 10.219, 0.688], [3.512, 0.359, 1.009], [0.744, 7.006, 3.361], [6.538, 10.147, 3.36], [3.191, 9.639, 3.3], [5.419, 2.116, 3.054]], "N": [[4.868, 8.876, 4.31], [11.053, 6.372, 1.433], [7.928, 10.593, 9.842], [3.952, 3.283, 9.534], [1.998, 0.154, 2.551], [6.903, 1.167, 4.081], [0.91, 0.634, 6.083], [9.433, 9.913, 7.594], [5.304, 4.918, 0.162], [4.092, 10.971, 9.994]], "O": [[5.233, 6.64, 2.451], [4.67, 8.317, 9.892], [10.398, 8.068, 9.436], [6.378, 1.867, 9.615], [7.548, 5.705, 3.622], [3.348, 10.745, 5.297], [0.145, 4.96, 10.055], [7.847, 0.828, 7.508], [10.081, 6.009, 4.032], [4.584, 2.433, 4.928], [9.881, 10.789, 4.779], [2.253, 5.901, 3.918], [10.154, 1.877, 8.466], [0.23, 8.308, 6.76], [1.074, 9.907, 8.454], [5.942, 3.34, 7.496], [9.277, 3.212, 3.21], [3.433, 9.121, 7.34], [8.674, 5.24, 6.626], [2.208, 2.0, 0.539], [8.941, 1.426, 0.423], [10.982, 3.604, 1.233], [4.74, 0.154, 2.858], [2.155, 2.802, 3.789], [1.541, 8.419, 2.093], [1.457, 9.019, 4.439], [3.8, 9.454, 1.343], [6.438, 9.58, 8.053], [6.585, 9.883, 1.027], [4.912, 5.577, 5.332], [2.814, 1.455, 7.694], [1.883, 8.091, 10.404], [6.958, 10.015, 5.392], [7.463, 8.223, 3.325], [4.741, 1.929, 1.094], [9.046, 2.239, 5.656], [6.979, 3.811, 5.201], [8.244, 5.368, 1.181], [4.539, 4.01, 2.759], [10.746, 10.039, 0.969], [6.986, 3.074, 1.976], [10.193, 8.397, 3.25], [5.252, 0.685, 6.89], [8.975, 8.177, 0.731], [8.437, 10.676, 2.618], [10.61, 1.068, 2.636], [6.697, 5.63, 8.64], [2.469, 3.694, 6.21], [6.791, 7.222, 6.095], [8.175, 3.643, 10.181], [2.182, 4.895, 0.727]], "Si": [[7.892, 10.344, 8.165], [0.551, 4.991, 0.546], [10.774, 8.987, 8.158]], "Sr": [[8.951, 8.44, 5.493], [1.43, 3.273, 8.586], [3.665, 7.058, 0.716], [9.11, 5.846, 9.175]]}}, "structure_relaxed_by_dft": {"cubic_cell_side_angstrom": 11.031, "positions_angstrom": {"Hf": [[8.868, 4.468, 4.811], [6.387, 1.946, 6.043], [8.872, 6.913, 2.422], [3.385, 4.378, 4.567], [6.194, 4.971, 1.897], [6.004, 3.952, 9.503], [8.894, 1.342, 3.821], [1.763, 9.691, 6.282], [3.012, 9.194, 9.239], [4.435, 1.477, 8.665], [2.661, 1.601, 5.671], [5.874, 7.096, 4.186], [8.412, 1.7, 9.484], [3.68, 3.563, 0.405], [10.103, 0.808, 6.661], [6.516, 5.362, 6.667], [0.199, 8.167, 0.4], [0.069, 10.213, 3.114], [8.816, 3.359, 1.124], [5.89, 9.799, 10.182], [5.251, 9.529, 6.225], [1.174, 2.076, 2.24], [8.667, 10.229, 0.689], [3.51, 0.331, 0.998], [0.761, 6.998, 3.398], [6.546, 10.119, 3.361], [3.167, 9.559, 3.264], [5.41, 2.088, 3.001]], "N": [[4.906, 8.861, 4.208], [10.978, 6.358, 1.459], [7.966, 10.601, 9.79], [3.905, 3.272, 9.487], [1.977, 0.131, 2.562], [6.874, 1.192, 4.12], [0.946, 0.502, 5.964], [9.452, 9.888, 7.544], [5.269, 4.89, 0.146], [4.081, 10.881, 9.959]], "O": [[5.158, 6.583, 2.416], [4.713, 8.26, 9.848], [10.381, 8.114, 9.461], [6.343, 1.847, 9.473], [7.509, 5.681, 3.614], [3.367, 10.616, 5.282], [0.011, 4.991, 10.061], [7.858, 0.86, 7.399], [10.069, 5.988, 4.025], [4.592, 2.39, 4.926], [9.778, 10.792, 4.786], [2.261, 5.866, 3.924], [10.159, 1.863, 8.424], [0.246, 8.218, 6.753], [1.131, 9.853, 8.398], [5.799, 3.401, 7.437], [9.151, 3.29, 3.146], [3.464, 8.945, 7.306], [8.521, 5.633, 6.454], [2.208, 1.959, 0.534], [8.937, 1.439, 0.401], [10.936, 3.585, 1.254], [4.736, 0.148, 2.816], [2.194, 2.747, 3.764], [1.597, 8.329, 2.07], [1.457, 8.903, 4.413], [3.798, 9.401, 1.316], [6.502, 9.517, 8.055], [6.612, 9.852, 1.008], [4.934, 5.484, 5.235], [2.736, 1.444, 7.664], [1.888, 8.041, 10.355], [6.989, 9.986, 5.372], [7.466, 8.19, 3.331], [4.744, 1.907, 1.033], [9.398, 2.409, 5.56], [7.064, 3.775, 5.329], [8.192, 5.378, 1.129], [4.518, 3.958, 2.737], [10.727, 10.028, 1.032], [6.95, 3.035, 1.925], [10.163, 8.384, 3.253], [5.189, 0.554, 6.935], [8.962, 8.14, 0.721], [8.436, 10.701, 2.616], [10.567, 1.117, 2.672], [6.639, 5.635, 8.629], [2.439, 3.637, 6.167], [6.329, 7.427, 6.184], [8.109, 3.638, 10.122], [2.139, 4.875, 0.693]], "Si": [[7.927, 10.343, 8.11], [0.502, 4.991, 0.566], [10.768, 8.954, 8.135]], "Sr": [[8.902, 8.321, 5.543], [1.405, 3.364, 8.504], [3.641, 7.013, 0.682], [8.847, 6.103, 9.672]]}}, "run_times": ["melt and quench on the learned potential PET-MAD-S 1.6 (with VASP's single points, to correct its pressure), 6 runs (96 to 104 atoms): 7,044 to 15,306 s each on 4 vCPUs (AMD EPYC).", "r²SCAN+rVV10 relaxation in VASP, 6 runs (96 to 104 atoms): 285 to 1,349 s each on 16 vCPUs (AMD EPYC).", "r²SCAN response to a field in VASP, 4 runs (96 to 104 atoms): 1,632 to 2,970 s each on 16 vCPUs (AMD EPYC).", "r²SCAN+rVV10 force constants in VASP, 4 runs (96 to 104 atoms): 701 to 1,195 s each on 16 vCPUs (AMD EPYC).", "r²SCAN+rVV10 elastic constants in VASP, 6 runs (96 to 104 atoms): 929 to 2,679 s each on 16 vCPUs (AMD EPYC, Intel Xeon).", "HSE06 levels in VASP, 4 runs (96 to 104 atoms): 181 to 368 s each on 16 vCPUs (AMD EPYC).", "r²SCAN optical spectrum in VASP, 4 runs (96 to 104 atoms): 414 to 1,140 s each on 16 vCPUs (AMD EPYC, Intel Xeon)."]}